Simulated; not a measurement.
{"formula": "Sr2HfPt4Ga3", "space_group": "P-4m2", "property": "plasma frequency and Fermi velocity", "method": {"name": "r²SCAN", "program": "The DFT code and BoltzTraP2 26.3.1", "known_error": "In our tests on 28 metals, its plasma frequencies missed the measured ones by 13% in the median and were mostly too high, most of all in the magnets Fe and FeSn, at 1.7 and 2.6 times the measured."}, "notes": ["BoltzTraP2 interpolated the bands from 1632 irreducible k-points. The sums over the Fermi surface are at 300 K, without spin–orbit coupling. The plasma frequency is Drude's, unscreened. All electrons are taken to have one mean free path λ, which isn't calculated. Correlations that make electrons heavier are left out."], "structure": {"cell": {"a": 4.299, "c": 11.034}, "sites": [["Sr", "2g", 0, 0.5, 0.2652], ["Hf", "1a", 0, 0, 0], ["Pt", "1c", 0.5, 0.5, 0.5], ["Pt", "1d", 0, 0, 0.5], ["Pt", "2g", 0, 0.5, 0.8571], ["Ga", "1b", 0.5, 0.5, 0], ["Ga", "2g", 0, 0.5, 0.6233]], "relaxed_in": "r²SCAN", "starting_structure": "a calculated one from the Alexandria database"}, "values": {"plasma_frequency_eV": 3.22, "rms_fermi_velocity_1e5_m_per_s": 3.4, "resistivity_times_mean_free_path_1e-16_ohm_m2": 17.9, "lowest_plasma_frequency_eV": 1.52, "highest_plasma_frequency_eV": 3.8, "resistivity_times_mean_free_path_along_best_axis_1e-16_ohm_m2": 12.8, "resistivity_times_mean_free_path_along_worst_axis_1e-16_ohm_m2": 88.4}, "ground_state": {"method": "r²SCAN", "program": "dft", "energy_above_hull_meV_per_atom": 46, "magnetic_order": "none"}, "notes_on_the_results": {"notes": ["The plasma frequency is 3.80 eV in the ab plane and 1.52 along c, with a root mean square of 3.22. On their own k-mesh, these sums have 0.70 states per eV and atom at the Fermi level.", "The resistivity times λ is 12.8 × 10⁻¹⁶ Ω m² in the ab plane and 88.4 along c, with a harmonic mean of 17.9."]}, "run_times": {"this_property": ["r²SCAN single point with band energies (10 atoms, 256 k-points, bands at 50 k-points): 38 s on 4 vCPUs (AMD EPYC).", "r²SCAN single point with band energies, 10 runs (10 atoms, 256 k-points): from 16 s (bands at 105 k-points) to 45 s (bands at 320 k-points) on 16 vCPUs (AMD EPYC), summing to 5.5 min.", "BoltzTraP2, band interpolation and Boltzmann transport, 5 runs (10 atoms, 8 bands): from 3 s (105 irreducible k-points) to 20 s (1,632 irreducible k-points) on 4 vCPUs (AMD EPYC), summing to 36 s.", "Together these used 93 vCPU-minutes."]}}